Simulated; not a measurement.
{"material": "Ca(001) on TaC(001) (rock salt structure)", "family": "metal films on conducting carbides and nitrides", "design": {"metal": "Ca(001)", "substrate": "TaC(001)"}, "interface": "Ca(001) on TaC(001) (rock salt structure)", "metal_structure": "fcc", "model": "A clean film on a clean face, at 0 K. It is strained to a common cell with at least six of its atoms to a layer, and never to a smaller one or a multiple of that, even where the two lattices match, so it usually meets the face at many different sites. The work of adhesion is the work to part them, or twice the metal's surface energy if that is less. The contact angle follows from it by the Young–Dupré equation.", "method": "r²SCAN+rVV10 with PAW at 450 eV, in the DFT code. The learned potential PET-MAD searched for the face's reconstruction and the film's placing, and DFT relaxed the lowest that it found, with the ceramic's lower half held and the film's outer layers rigid. There is no dipole correction. Each material's crystal and surface energy, and an insulator's band edges, were calculated once beforehand, and aren't among this design's timed runs.", "check_against_measurements": {"summary": "The work of adhesion was compared with published wetting, mostly read at second hand (Samsonov 1980, Xiao 1996, Nicholas 1998, Frage 2002, and others). Nearly all is of liquid drops, whose works were divided by 0.78, the median ratio of the liquids' measured tensions to the calculated surface energies. Only six pairs on these crystals were scored, too few for a verdict. Changes between Ag, Cu, Co and Ni on TiN were 0.89 J/m² off, against 1.68 for predicting none. The one change of substrate was 2.7 J/m² off, against a single doubtful angle for Co on ZrN, so the least change is supported only for a change of metal. On TiN and TiC, Ag, Cu, Co and Sn came out 0.5 to 1.2 J/m² too high. Pairs that reacted in the laboratory or were disputed were left out, though some are allowed here, such as Co on TiC. The angle was not scored, and the height is unchecked. Those six are all on the rock salt structure. Two that were found later, Cu on Mo₂C and Ag on Ti₂SnC, were missed by 0.1 and 0.2 J/m². The second was calculated to wet fully, so its value is just twice silver's surface energy. The other structures are unchecked, as are films of Sb, Bi and compounds.", "properties": {"work of adhesion": {"bar": "missed, with an error in a change of 1.30 J/m² where at most 0.45 was allowed, on 4 independent changes where 8 were needed", "least_change_taken_as_resolved": "1.5 J/m²"}}}, "caution": "Some of these results are doubtful; see the notes after them.", "work_of_adhesion_J_per_m2": 1.1, "work_to_part_J_per_m2": 1.47, "work_to_part_before_sides_relax_J_per_m2": 1.67, "work_to_part_by_PET_MAD_J_per_m2": 1.17, "given_back_as_sides_relax_J_per_m2": {"film": 0.13, "ceramic": 0.06}, "contact_angle_degrees": 0, "metal_surface_energy_J_per_m2": 0.55, "ceramic_surface_energy_mean_of_both_faces_J_per_m2": 2.14, "first_layer_above_highest_ceramic_atom_angstrom": 2.49, "first_layer_to_nearest_ceramic_atom": {"Ca–C": {"least_angstrom": 2.56, "mean_angstrom": 2.65, "film_atoms": 8, "film_atoms_near_the_least": 7, "near_means_within_angstrom": 0.35}, "Ca–Ta": {"least_angstrom": 3.05, "mean_angstrom": 3.21, "film_atoms": 8, "film_atoms_near_the_least": 8, "near_means_within_angstrom": 0.35}}, "in_the_top_angstrom_of_a_cell_of_the_bare_face": "1 C and 1 Ta", "area_angstrom2": 129.0, "film_principal_strains": [0.0234, 0.0234], "angle_as_laid_between_film_shortest_in_plane_bond_and_face_shortest_repeat_degrees": 11.3, "k_mesh": [2, 2, 1], "structure_relaxed_by_PET_MAD": {"cell_angstrom": [[-6.299, 9.449, 0.0], [-9.449, -6.299, 0.0], [0.0, 0.0, 28.748]], "elements": ["C", "C", "C", "C", "C", "C", "C", "C", "C", "C", "C", "C", "C", "Ta", "Ta", "Ta", "Ta", "Ta", "Ta", "Ta", "Ta", "Ta", "Ta", "Ta", "Ta", "Ta", "C", "C", "C", "C", "C", "C", "C", "C", "C", "C", "C", "C", "C", "Ta", "Ta", "Ta", "Ta", "Ta", "Ta", "Ta", "Ta", "Ta", "Ta", "Ta", "Ta", "Ta", "C", "C", "C", "C", "C", "C", "C", "C", "C", "C", "C", "C", "C", "Ta", "Ta", "Ta", "Ta", "Ta", "Ta", "Ta", "Ta", "Ta", "Ta", "Ta", "Ta", "Ta", "C", "C", "C", "C", "C", "C", "C", "C", "C", "C", "C", "C", "C", "Ta", "Ta", "Ta", "Ta", "Ta", "Ta", "Ta", "Ta", "Ta", "Ta", "Ta", "Ta", "Ta", "Ca", "Ca", "Ca", "Ca", "Ca", "Ca", "Ca", "Ca", "Ca", "Ca", "Ca", "Ca", "Ca", "Ca", "Ca", "Ca", "Ca", "Ca", "Ca", "Ca", "Ca", "Ca", "Ca", "Ca", "Ca", "Ca", "Ca", "Ca", "Ca", "Ca", "Ca", "Ca"], "positions_angstrom": [[-11.025, 1.574, 5.5], [-11.025, 4.724, 5.5], [-7.875, -1.576, 5.5], [-7.875, 1.574, 5.5], [-7.875, 4.724, 5.5], [-7.875, 7.873, 5.5], [-4.726, -1.576, 5.5], [-4.726, 1.574, 5.5], [-4.726, 4.724, 5.5], [-14.174, 1.574, 5.5], [-1.576, 1.574, 5.5], [-11.025, -1.576, 5.5], [-7.875, -4.725, 5.5], [-12.599, -0.001, 5.703], [-12.599, 3.149, 5.703], [-9.45, -3.15, 5.703], [-9.45, -0.001, 5.703], [-9.45, 3.149, 5.703], [-9.45, 6.298, 5.703], [-6.3, -3.15, 5.703], [-6.3, -0.001, 5.703], [-6.3, 3.149, 5.703], [-6.3, 6.298, 5.703], [-3.15, -0.001, 5.703], [-3.15, 3.149, 5.703], [-6.3, 9.448, 5.703], [-12.599, 0.0, 7.799], [-12.599, 3.15, 7.799], [-9.449, -3.15, 7.799], [-9.449, 0.0, 7.799], [-9.449, 3.15, 7.799], [-9.449, 6.299, 7.799], [-6.299, -3.15, 7.799], [-6.299, 0.0, 7.799], [-6.299, 3.15, 7.799], [-6.299, 6.299, 7.799], [-3.15, 0.0, 7.799], [-3.15, 3.15, 7.799], [0.0, 0.0, 7.799], [-11.024, 1.575, 7.799], [-11.024, 4.724, 7.799], [-7.874, -1.575, 7.799], [-7.874, 1.575, 7.799], [-7.874, 4.724, 7.799], [-7.874, 7.874, 7.799], [-4.724, -1.575, 7.799], [-4.724, 1.575, 7.799], [-4.724, 4.724, 7.799], [-14.173, 1.575, 7.799], [-1.575, 1.575, 7.799], [-11.024, -1.575, 7.799], [-7.874, -4.724, 7.799], [-11.014, 1.595, 10.041], [-11.039, 4.718, 10.052], [-7.88, -1.569, 10.088], [-7.858, 1.583, 10.07], [-7.859, 4.71, 10.02], [-7.886, 7.855, 10.015], [-4.722, -1.591, 10.078], [-4.711, 1.566, 10.062], [-4.701, 4.732, 10.006], [-14.185, 1.581, 9.998], [-1.582, 1.573, 10.042], [-11.019, -1.558, 10.048], [-7.889, -4.722, 10.057], [-12.567, 0.028, 9.958], [-12.603, 3.162, 10.003], [-9.457, -3.138, 10.034], [-9.43, 0.021, 10.038], [-9.445, 3.157, 10.007], [-9.472, 6.266, 9.998], [-6.314, -3.142, 10.047], [-6.29, -0.01, 10.054], [-6.266, 3.126, 10.0], [-6.304, 6.287, 9.934], [-3.159, -0.008, 10.02], [-3.135, 3.139, 9.989], [-0.024, 0.019, 9.96], [-12.614, 0.036, 12.342], [-12.635, 3.137, 12.402], [-9.48, -3.149, 12.396], [-9.46, 0.037, 12.376], [-9.438, 3.169, 12.43], [-9.427, 6.256, 12.407], [-6.318, -3.169, 12.378], [-6.281, 0.003, 12.375], [-6.251, 3.177, 12.394], [-6.285, 6.295, 12.272], [-3.13, -0.027, 12.398], [-3.142, 3.174, 12.413], [-0.029, -0.031, 12.345], [-11.044, 1.608, 12.108], [-11.044, 4.701, 12.127], [-7.895, -1.566, 12.196], [-7.845, 1.612, 12.158], [-7.81, 4.72, 12.065], [-7.852, 7.815, 12.055], [-4.7, -1.613, 12.173], [-4.685, 1.581, 12.148], [-4.692, 4.779, 12.038], [-14.223, 1.558, 12.024], [-1.585, 1.552, 12.109], [-11.054, -1.531, 12.114], [-7.923, -4.762, 12.132], [-18.078, 2.743, 14.809], [-13.167, 2.103, 14.787], [-22.221, -0.383, 14.864], [-18.656, -1.528, 14.799], [-14.593, -2.622, 14.815], [-16.629, 6.322, 14.835], [-19.109, -5.674, 14.845], [-21.799, 3.244, 14.878], [-19.229, 4.874, 17.762], [-15.26, 4.032, 17.683], [-23.95, 1.674, 17.812], [-19.983, 0.929, 17.768], [-16.062, 0.131, 17.562], [-12.15, -0.663, 17.651], [-20.754, -3.0, 17.791], [-16.88, -3.803, 17.743], [-17.638, 2.49, 20.474], [-13.701, 1.702, 20.474], [-22.363, -0.66, 20.474], [-18.426, -1.447, 20.474], [-14.489, -2.235, 20.474], [-16.851, 6.427, 20.474], [-19.213, -5.384, 20.474], [-21.575, 3.277, 20.474], [-19.213, 4.852, 23.248], [-15.276, 4.065, 23.248], [-23.938, 1.702, 23.248], [-20.0, 0.915, 23.248], [-16.064, 0.128, 23.248], [-12.126, -0.66, 23.248], [-20.788, -3.022, 23.248], [-16.851, -3.809, 23.248]]}, "structure_relaxed_by_DFT": {"cell_angstrom": [[-6.299, 9.449, 0.0], [-9.449, -6.299, 0.0], [0.0, 0.0, 28.748]], "elements": ["C", "C", "C", "C", "C", "C", "C", "C", "C", "C", "C", "C", "C", "Ta", "Ta", "Ta", "Ta", "Ta", "Ta", "Ta", "Ta", "Ta", "Ta", "Ta", "Ta", "Ta", "C", "C", "C", "C", "C", "C", "C", "C", "C", "C", "C", "C", "C", "Ta", "Ta", "Ta", "Ta", "Ta", "Ta", "Ta", "Ta", "Ta", "Ta", "Ta", "Ta", "Ta", "C", "C", "C", "C", "C", "C", "C", "C", "C", "C", "C", "C", "C", "Ta", "Ta", "Ta", "Ta", "Ta", "Ta", "Ta", "Ta", "Ta", "Ta", "Ta", "Ta", "Ta", "C", "C", "C", "C", "C", "C", "C", "C", "C", "C", "C", "C", "C", "Ta", "Ta", "Ta", "Ta", "Ta", "Ta", "Ta", "Ta", "Ta", "Ta", "Ta", "Ta", "Ta", "Ca", "Ca", "Ca", "Ca", "Ca", "Ca", "Ca", "Ca", "Ca", "Ca", "Ca", "Ca", "Ca", "Ca", "Ca", "Ca", "Ca", "Ca", "Ca", "Ca", "Ca", "Ca", "Ca", "Ca", "Ca", "Ca", "Ca", "Ca", "Ca", "Ca", "Ca", "Ca"], "positions_angstrom": [[-11.025, 1.574, 5.5], [-11.025, 4.724, 5.5], [-7.875, -1.576, 5.5], [-7.875, 1.574, 5.5], [-7.875, 4.724, 5.5], [-7.875, 7.873, 5.5], [-4.726, -1.576, 5.5], [-4.726, 1.574, 5.5], [-4.726, 4.724, 5.5], [-14.174, 1.574, 5.5], [-1.576, 1.574, 5.5], [-11.025, -1.576, 5.5], [-7.875, -4.725, 5.5], [-12.599, -0.001, 5.703], [-12.599, 3.149, 5.703], [-9.45, -3.15, 5.703], [-9.45, -0.001, 5.703], [-9.45, 3.149, 5.703], [-9.45, 6.298, 5.703], [-6.3, -3.15, 5.703], [-6.3, -0.001, 5.703], [-6.3, 3.149, 5.703], [-6.3, 6.298, 5.703], [-3.15, -0.001, 5.703], [-3.15, 3.149, 5.703], [-6.3, 9.448, 5.703], [-12.599, 0.0, 7.799], [-12.599, 3.15, 7.799], [-9.449, -3.15, 7.799], [-9.449, 0.0, 7.799], [-9.449, 3.15, 7.799], [-9.449, 6.299, 7.799], [-6.299, -3.15, 7.799], [-6.299, 0.0, 7.799], [-6.299, 3.15, 7.799], [-6.299, 6.299, 7.799], [-3.15, 0.0, 7.799], [-3.15, 3.15, 7.799], [0.0, 0.0, 7.799], [-11.024, 1.575, 7.799], [-11.024, 4.724, 7.799], [-7.874, -1.575, 7.799], [-7.874, 1.575, 7.799], [-7.874, 4.724, 7.799], [-7.874, 7.874, 7.799], [-4.724, -1.575, 7.799], [-4.724, 1.575, 7.799], [-4.724, 4.724, 7.799], [-14.173, 1.575, 7.799], [-1.575, 1.575, 7.799], [-11.024, -1.575, 7.799], [-7.874, -4.724, 7.799], [-11.019, 1.592, 10.044], [-11.041, 4.719, 10.054], [-7.882, -1.57, 10.085], [-7.861, 1.582, 10.071], [-7.865, 4.71, 10.032], [-7.883, 7.854, 10.032], [-4.727, -1.592, 10.075], [-4.714, 1.562, 10.058], [-4.704, 4.731, 10.012], [-14.191, 1.575, 10.006], [-1.582, 1.573, 10.048], [-11.024, -1.561, 10.052], [-7.895, -4.723, 10.064], [-12.57, 0.024, 9.922], [-12.615, 3.162, 9.962], [-9.457, -3.136, 9.982], [-9.429, 0.018, 9.987], [-9.446, 3.155, 9.958], [-9.474, 6.268, 9.956], [-6.322, -3.143, 10.001], [-6.296, -0.015, 10.011], [-6.272, 3.124, 9.959], [-6.311, 6.286, 9.904], [-3.16, -0.017, 9.973], [-3.139, 3.138, 9.943], [-0.023, 0.015, 9.932], [-12.61, 0.032, 12.279], [-12.634, 3.139, 12.303], [-9.479, -3.15, 12.326], [-9.457, 0.036, 12.316], [-9.438, 3.167, 12.336], [-9.437, 6.252, 12.344], [-6.321, -3.162, 12.312], [-6.287, -0.003, 12.313], [-6.249, 3.162, 12.322], [-6.284, 6.287, 12.234], [-3.137, -0.032, 12.315], [-3.142, 3.169, 12.329], [-0.026, -0.031, 12.301], [-11.042, 1.607, 12.109], [-11.051, 4.703, 12.131], [-7.896, -1.566, 12.194], [-7.849, 1.61, 12.164], [-7.814, 4.717, 12.083], [-7.85, 7.812, 12.08], [-4.707, -1.611, 12.176], [-4.688, 1.575, 12.146], [-4.687, 4.774, 12.044], [-14.22, 1.55, 12.038], [-1.588, 1.556, 12.113], [-11.055, -1.53, 12.124], [-7.928, -4.758, 12.15], [-18.227, 2.809, 14.811], [-13.098, 2.393, 14.774], [-22.176, -0.239, 14.858], [-18.716, -1.578, 14.838], [-14.691, -2.678, 14.816], [-16.512, 6.29, 14.844], [-19.117, -5.76, 14.846], [-21.867, 3.266, 14.864], [-19.245, 4.898, 17.759], [-15.254, 4.051, 17.685], [-23.956, 1.683, 17.8], [-19.994, 0.96, 17.761], [-16.085, 0.15, 17.498], [-12.166, -0.643, 17.614], [-20.75, -2.974, 17.816], [-16.906, -3.81, 17.728], [-17.644, 2.501, 20.407], [-13.707, 1.714, 20.407], [-22.369, -0.648, 20.407], [-18.432, -1.436, 20.407], [-14.495, -2.223, 20.407], [-16.857, 6.438, 20.407], [-19.219, -5.373, 20.407], [-21.581, 3.288, 20.407], [-19.219, 4.863, 23.182], [-15.282, 4.076, 23.182], [-23.944, 1.714, 23.182], [-20.006, 0.926, 23.182], [-16.069, 0.139, 23.182], [-12.132, -0.648, 23.182], [-20.794, -3.011, 23.182], [-16.857, -3.798, 23.182]]}, "work_of_adhesion_is_capped": "The calculated work to part is larger than the metal's own work of cohesion, so the work of adhesion is the latter. The work to part is the interface's, and a margin of under about 0.1 J/m² doesn't settle which would break first.", "notes_on_the_results": {"warnings": ["The first layer's atoms have moved sideways against one another by 0.5 Å in rms, so that layer has turned or rearranged under the rest of the film, and the results are for that structure. In PET-MAD this placing takes 1.17 J/m² to part, against a median of 1.17 for all 16."]}, "run_times": ["search of a film's placings with PET-MAD (136 atoms): 105 s on 16 vCPUs (AMD EPYC).", "r²SCAN+rVV10 relaxation of a slab, 5 runs (32 to 136 atoms): 34 to 293 s each on 16 vCPUs (AMD EPYC)."]}